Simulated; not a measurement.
{"formula": "FeRhIr3B3", "space_group": "Pmmm", "property": "magnetic ground state among collinear orders", "method": {"name": "r²SCAN", "program": "dft", "known_error": "On metals of V to Ni other than oxides and halides in our tests, it told rightly whether a magnet has a net moment or is an antiferromagnet in 82 of 96, made strong magnets' net moments 14% too large on average, and gave moments to 13 of 22 that have no magnetic order. Its competing phases and elements may have used any of our builds. Put on one zero, their energies agreed within 0.13 meV per atom in nine of ten, but about one magnetic run in fifty ended in another state."}, "notes": ["The moments are spins alone, and a site's is that within a sphere whose radius is about 0.4 of its atom's shortest bond.", "A label such as Fe1 counts that element's sites, in the structure's order.", "The values with spin–orbit coupling rest on a further run, with no atom moved and the spins started along c. All the others leave it out.", "r²SCAN puts the magnetic metals Cr, Fe and Co too low in energy beside many of their compounds, so one that has been made can seem unstable, most of all where that element is among its competing phases.", "Plain r²SCAN's moments in the antiferromagnetic metals that we tested were about right where the measured ones are large, but 1 to 2 μB too high where those are about 2 μB or less. Plain r²SCAN also gives moments, small or large, to many metals that have no magnetic order."], "caution": "Some of these results are doubtful; see the notes after them.", "values": {"magnetic_order": "antiferromagnetic", "kind_of_order_is_decided_in_this_method": false, "net_moment_μB_per_formula_unit": 0.0, "site_moments_μB": {"Fe1": [3.36, -3.36], "Fe2": [3.34, -3.34], "Rh": [0.3, -0.3], "Ir3": [0.2, -0.2]}, "with_spin_orbit": {"sizes_of_spin_moments_μB": {"Fe": 3.34, "Rh": 0.3, "Ir": {"from": 0.02, "to": 0.19}}}, "without_it_on_the_same_k_points": {"sizes_of_spin_moments_μB": {"Fe": 3.35, "Rh": 0.31, "Ir": {"from": 0.03, "to": 0.2}}}, "list_of_orders": [{"order": "the ground state's order (spins opposed in none of the Fe1–Fe1 pairs at 2.78 Å, none at 2.82 Å, none of the Fe2–Fe2 pairs at 2.82 Å and half of the Fe1–Fe2 pairs at 11.63 Å)", "energy_meV_per_magnetic_atom": -1.4}, {"order": "parallel spins", "energy_meV_per_magnetic_atom": 0}, {"order": "spins opposed in none of the Fe1–Fe1 pairs at 2.78 Å, none at 2.82 Å, none of the Fe2–Fe2 pairs at 2.82 Å and all of the Fe1–Fe2 pairs at 11.63 Å", "energy_meV_per_magnetic_atom": 0.1}, {"order": "spins opposed in all of the Fe1–Fe1 pairs at 2.78 Å, none at 2.82 Å, none of the Fe2–Fe2 pairs at 2.82 Å and half of the Fe1–Fe2 pairs at 11.63 Å", "energy_meV_per_magnetic_atom": 183}]}, "structure": {"cell": {"a": 2.781, "b": 2.823, "c": 23.086}, "sites": [["Fe", "1a", 0, 0, 0], ["Fe", "1d", 0.5, 0, 0.5], ["Rh", "2r", 0, 0.5, 0.4199], ["Ir", "2q", 0, 0, 0.3102], ["Ir", "2s", 0.5, 0, 0.1981], ["Ir", "2t", 0.5, 0.5, 0.0841], ["B", "2q", 0, 0, 0.1227], ["B", "2r", 0, 0.5, 0.242], ["B", "2s", 0.5, 0, 0.3792]], "relaxed_in": "r²SCAN", "starting_structure": "a calculated one, made by putting other elements into a structure from the Materials Project or the Crystallography Open Database and relaxing it with the learned potential PET-OMat"}, "ground_state": {"method": "r²SCAN", "program": "dft", "energy_above_hull_meV_per_atom": 20}, "notes_on_the_results": {"notes": ["By their coarse meshes of k-points, the list's energies can be several meV off.", "The magnetic order is undecided, since the lowest states are too close to rank with confidence. One of them has a net moment of 3.8 μB per formula unit, and the values are for another. Spins are parallel out to 11.48 Å, and opposed in half of the Fe1–Fe2 pairs at 11.63 Å and in none of the Fe1–Fe1 pairs at 11.63 Å. The spins form (001) layers 11.5 Å apart, two up and two down.", "This is the lowest state found from 14 collinear starts. The list's distances and energies, per Fe, are from rougher runs with fewer k-points, on the structure relaxed from parallel spins. With the full k-points, and relaxed only where that promised a gain, this state lies 0.4 meV per Fe below parallel spins. Relaxing this order promised next to no gain, so its structure is the one to which the parallel start relaxed. The list leaves out further states, from +47 up."]}}